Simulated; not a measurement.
{"formula": "Rb3IrO6", "space_group": "P4/mnc", "property": "orbital make-up of the electronic states", "method": {"name": "r²SCAN, with Löwdin's projections of the states", "program": "our DFT code", "known_error": "In our tests on 61 crystals, our DFT code and VASP agreed within 0.05 eV on a centre and 1 point on a share nine times in ten, but another choice of orbitals often changes a share by 10 to 60% of itself, and typically moves a centre by 0.1 eV, or by 0.3 for an early metal's d and 0.7 for a metal's p."}, "notes": ["Our DFT code projects the states on free atoms' orbitals, made orthogonal by Löwdin's method, and our own script averages over energy, so counts and shares are approximate.", "A shell's centre is the mean energy of the middle 80% of its filled states, over all its element's atoms, and its marks are the means around their 10% and 90% points. Its count includes its share of the bonds, so a formally empty shell has one too.", "What a shell has below the lowest energy that is counted, as in the 2s bands of N, O and F, is left out, so its count can be short.", "Energies are from the valence-band top, and states are counted down to −12 eV, or −17 for Rb 4p. A shell may have gaps between its marks, so its centre is a mean and needn't be a level. Weight in a distant band can pull a mark far out, and the centre too.", "The shares of the highest filled and the lowest empty state are means over any states that are degenerate with them. Those within 0.3 eV can differ, since a flatter band nearby can outweigh that state.", "The rest of the states lies in shells that aren't named, such as most elements' outer s, or in no orbital, as between the atoms. Most metals' empty p shells aren't projected on, so their neighbours' counts and shares take in part of that weight.", "These states are calculated without spin–orbit coupling, which would split Ir 5d and Rb 4p.", "The remaining notes are on the crystal's structure and ground state.", "Where the moments lie on non-metals, the gap in r²SCAN can be far narrower than a hybrid functional's.", "r²SCAN can choose the wrong magnetic order, or give one to a crystal that really has none."], "structure": {"cell": {"a": 6.337, "c": 9.214}, "sites": [["Rb", "2a", 0, 0, 0], ["Rb", "4d", 0, 0.5, 0.25], ["Ir", "2b", 0, 0, 0.5], ["O", "4e", 0, 0, 0.2997], ["O", "8h", 0.2466, 0.3565, 0]], "relaxed_in": "r²SCAN", "starting_structure": "a calculated one from the Alexandria database"}, "values": {"filled_shells": {"Rb 4p": {"electrons_per_atom": 6.0, "centre_eV": -9.02, "lower_mark_eV": -9.3, "upper_mark_eV": -8.5}, "Ir 5d": {"electrons_per_atom": 5.5, "centre_eV": -5.88, "lower_mark_eV": -6.0, "upper_mark_eV": -5.2}, "O 2p": {"electrons_per_atom": 4.8, "centre_eV": -1.77, "lower_mark_eV": -5.6, "upper_mark_eV": -0.2}}, "shares_within_0.3_eV_of_the_valence_band_top_percent": {"O 2p": 95, "Ir 5d": 4, "the rest": 1}, "shares_within_0.3_eV_of_the_conduction_band_bottom_percent": {"O 2p": 62, "Ir 5d": 31, "the rest": 7}, "shares_of_the_highest_filled_state_percent": {"O 2p": 96, "Ir 5d": 3, "the rest": 1}, "shares_of_the_lowest_empty_state_percent": {"O 2p": 58, "Ir 5d": 32, "the rest": 10}}, "ground_state": {"method": "r²SCAN", "program": "our DFT code", "energy_above_hull_meV_per_atom": 90, "magnetic_order": "antiferromagnetic"}, "notes_on_the_results": {"notes": ["The highest energy at which Rb 4p holds most of the states is −8.59 eV, and the next band begins 2.45 eV above that."]}, "run_times": {"this_property": ["Our DFT code, r²SCAN single point with density of states (20 atoms, 100 k-points, 486-point k-mesh for the density of states, spin-polarised): 46 s on 16 vCPUs (AMD EPYC)."]}}